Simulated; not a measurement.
{"formula": "Ba2IrGa", "space_group": "R3m", "property": "magnetic ground state among collinear orders", "method": {"name": "r²SCAN+rVV10", "program": "dft", "known_error": "On metals with no moment on V to Ni or in an f shell in our tests, it told rightly whether a magnet has a net moment or is an antiferromagnet in 4 of 7, gave moments to 7 of 18 that have no magnetic order, and made weak magnets' moments several times too large. Its competing phases and elements may have used one too. Put on one zero, their energies agreed within 0.13 meV per atom in nine of ten, but about one magnetic run in fifty ended in another state."}, "notes": ["The values with spin–orbit coupling rest on a further run, with no atom moved and the spins started along c. All the others leave it out.", "The polarisation is averaged over about 0.1 eV."], "caution": "Some of these results are doubtful; see the notes after them.", "values": {"magnetic_order": "ferromagnetic", "kind_of_order_is_decided_in_this_method": false, "net_moment_μB_per_formula_unit": 0.4, "magnetisation_T": 0.033, "spin_polarisation_at_fermi_level_percent": 8, "with_spin_orbit": {"net_spin_moment_μB_per_formula_unit": 0.4}, "without_it_on_the_same_k_points": {"net_spin_moment_μB_per_formula_unit": 0.41}, "list_of_orders": [{"order": "parallel spins", "energy_meV_per_magnetic_atom": 0}, {"order": "no moments", "energy_meV_per_magnetic_atom": 8.2}]}, "structure": {"cell": {"a": 4.382, "c": 26.139}, "sites": [["Ba", "3a", 0, 0, 0], ["Ba", "3a", 0, 0, 0.1659], ["Ir", "3a", 0, 0, 0.4161], ["Ga", "3a", 0, 0, 0.7497]], "relaxed_in": "r²SCAN+rVV10", "starting_structure": "a calculated one from the Open Quantum Materials Database"}, "ground_state": {"method": "r²SCAN+rVV10", "program": "dft", "energy_above_hull_meV_per_atom": 0}, "notes_on_the_results": {"notes": ["A first run with spin–orbit coupling lost most or all of the spin moments, or their order. So the values with the coupling are from a repeat from larger moments, which ended with a free energy 1.2 meV per atom lower. The first runs, with the coupling and without it, were on the DFT code, and the repeats on 0.2.0.", "By their coarse meshes of k-points, the list's energies can be several meV off.", "The magnetic order is undecided, since no order with opposed spins was tried. The values are for parallel spins. The moment lies between the atoms. DFT often gives a metal weak moments that the real one lacks, so this one's may not be real.", "This is the lowest state found from two collinear starts. The list's distances and energies, per Ir, are from rougher runs with fewer k-points, on the structure relaxed from parallel spins. With the two compared states relaxed and with the full k-points, the best other state lies 6.2 meV per Ir higher. Most of the moment lies outside the spheres of the atoms that count as magnetic, so these energies aren't couplings between those atoms' spins."]}}